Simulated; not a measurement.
{"formula": "Ba6RhPtAu2", "space_group": "R3", "property": "relaxed structure and formation energy", "method": {"name": "r²SCAN", "program": "our DFT code", "known_error": "On alloys and other crystals with few anions or none in our tests, it missed measured formation enthalpies by 0.05 eV per atom and volumes by 1.5% on average. Its competing phases and elements may have used any of our builds. Put on one zero, their energies agreed within 0.13 meV per atom in nine of ten, but about one magnetic run in fifty ended in another state."}, "notes": ["A learned potential took the relaxation's first steps, and DFT finished it. No distortion of lower symmetry was looked for, except any that an order of spins or orbitals brings, so the crystal may be unstable against one.", "The values with spin–orbit coupling rest on a further run, with no atom moved. All the others leave it out. In our tests on six compounds, our DFT code and VASP differed by 0.01 eV per atom on average in the coupling's effect on the formation energy.", "The hull is built from a list of measured and predicted phases of these elements, in the same method. Most of those were relaxed by a learned potential and then loosely by DFT, which in a few left the potential's cell as it was.", "In our tests the cohesive energies of 22 transition metals missed by 0.4 eV per atom on average, and a compound carries its elements' errors in proportion.", "The states at the Fermi level are averaged over about 0.1 eV.", "A label such as Ba1 counts that element's sites, in the structure's order.", "The formation energy is relative to bcc Ba, fcc Rh, fcc Pt and fcc Au.", "Our list of phases has no other structure of this formula, so none was compared."], "values": {"formation_energy_eV_per_atom": -0.555, "energy_above_hull_meV_per_atom": 46, "cohesive_energy_eV_per_atom": 3.57, "band_gap_eV": 0.0, "states_at_fermi_level_per_eV_per_atom": 0.69, "unenhanced_sommerfeld_coefficient_mJ_per_K2_per_mol_of_atoms": 1.63, "density_g_per_cm3": 6.19, "volume_Å3_per_atom": 40.66, "magnetic_order": "none", "formation_energy_with_spin_orbit_eV_per_atom": -0.532, "band_gap_with_spin_orbit_eV": 0.0, "states_at_fermi_level_with_spin_orbit_per_eV_per_atom": 0.68, "dimensions_of_bonding": 3, "is_polar": true, "nearest_neighbours_Å": {"Ba–Rh": 3.07, "Ba–Pt": 3.15, "Ba–Au": 3.28}, "neighbours": {"Ba1": "1 Rh at 3.07 Å, 1 Pt at 3.20 Å and 2 Au at 3.30 and 3.31 Å", "Ba2": "1 Rh at 3.15 Å, 1 Pt at 3.15 Å and 2 Au at 3.28 and 3.30 Å", "Rh": "6 Ba (3 at 3.07 and 3 at 3.15 Å) [octahedron]", "Pt": "6 Ba (3 at 3.15 and 3 at 3.20 Å) [octahedron]", "Au1": "6 Ba (3 at 3.28 and 3 at 3.31 Å) [octahedron, angles 83 to 100°]", "Au2": "6 Ba at 3.30 Å [octahedron, angles 81 to 99°]"}, "lowest_mixture_of_other_formulas": [{"formula": "Ba5RhAu2", "space_group": "Pbam", "share_of_atoms": 0.4, "formation_energy_eV_per_atom": -0.512, "structure_is_by_analogy": true}, {"formula": "Ba2Pt", "space_group": "R-3m", "share_of_atoms": 0.3, "formation_energy_eV_per_atom": -0.723, "structure_is_from": "Alexandria"}, {"formula": "BaAu", "space_group": "Pnma", "share_of_atoms": 0.2, "formation_energy_eV_per_atom": -0.789, "structure_is_from": "the Materials Project"}, {"formula": "BaRh", "space_group": "R-3m", "share_of_atoms": 0.1, "formation_energy_eV_per_atom": -0.223, "structure_is_from": "Alexandria"}], "energy_above_that_mixture_meV_per_atom": 46}, "structure": {"cell": {"a": 7.957, "c": 22.248}, "sites": [["Ba", "9b", 0.0002, 0.3646, 0], ["Ba", "9b", 0.0091, 0.6403, 0.4981], ["Rh", "3a", 0, 0, 0.7443], ["Pt", "3a", 0, 0, 0.2453], ["Au", "3a", 0, 0, 0.4287], ["Au", "3a", 0, 0, 0.9289]], "relaxed_in": "r²SCAN", "before_relaxation": {"source": "a calculated one from the Alexandria database", "space_group": "R3", "cell": {"a": 8.058, "c": 22.375}, "sites": [["Ba", "9b", 0.0014, 0.3635, 0], ["Ba", "9b", 0.0084, 0.6415, 0.4985], ["Rh", "3a", 0, 0, 0.746], ["Pt", "3a", 0, 0, 0.2458], ["Au", "3a", 0, 0, 0.4285], ["Au", "3a", 0, 0, 0.9286]]}}, "notes_on_the_results": {"notes": ["No lower state came from starting with parallel spins. The first, coarse run had moments, which died in the relaxation."]}, "run_times": {"relaxation_and_ground_state": ["The learned potential PET-MAD, first guess at the structure, which DFT may not use (10 atoms): 18 s on 4 vCPUs (AMD EPYC).", "Our DFT code, r²SCAN single point, 2 runs (10 atoms): 19 s (98 k-points, light settings) and 30 s (25 k-points, spin-polarised) on 4 vCPUs (AMD EPYC).", "Our DFT code, r²SCAN single point, 2 runs (10 atoms, 98 k-points, spin-polarised, light settings): 13 s each on 16 vCPUs (AMD EPYC).", "Our DFT code, r²SCAN relaxation, 2 runs (10 atoms): 18 s (245 k-points, 2 steps) and 59 s (100 k-points, spin-polarised, 6 steps) on 16 vCPUs (AMD EPYC).", "Our DFT code, r²SCAN single point with band energies (10 atoms, 5×5×5 k-mesh, bands at 112 k-points): 25 s on 16 vCPUs (AMD EPYC).", "Our DFT code, r²SCAN single point with density of states (10 atoms, 4×4×4 k-mesh, 8×8×8 k-mesh for the density of states): 23 s on 16 vCPUs (AMD EPYC).", "Our DFT code, r²SCAN+SOC single point with density of states (10 atoms, 4×4×4 k-mesh, 8×8×8 k-mesh for the density of states): 52 s on 16 vCPUs (AMD EPYC).", "Together these used 59 vCPU-minutes."]}}